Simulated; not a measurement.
{"formula": "NdMoO4Br", "space_group": "P-1", "property": "point defect", "of": {"defect": "Zr on Nd's site", "site": ["Nd", "2i", 0.1032, 0.3577, 0.2319]}, "method": {"name": "r²SCAN supercell at one k-point, searched from several starting structures in PBEsol, corrected for its size, and set against HSE06's band edges", "program": "VASP 6.6.1, with our DFT code for the band edges and the permittivity, and pydefect 0.10.1 for the correction"}, "notes": ["Charges from +1 to −1 were calculated, in a supercell of 56 atoms whose images lie 10.0 Å apart. There, at one mean-value k-point, away from Γ, VASP relaxed twelve defect structures with PBEsol, and then, with r²SCAN, the best at each charge that the defect held. A relaxation stops, often at its first step in the second functional, once it is predicted to gain under 4 meV more in the first or 8 meV in the second, and that gain is counted. One that runs out of steps may have up to 50 meV left. The size correction (after Kumagai and Oba) uses a static permittivity of 8.5 to 10.4 by axis. Of two sites it is on the one that is lowest at a charge of +1, by 0.14 eV in PBEsol. Its other charges were started only there, and on another site its levels may differ.", "Aligned by the mean electrostatic potential, HSE06's valence-band top lies 0.41 eV below r²SCAN's, and its conduction-band bottom 0.33 eV above r²SCAN's, whose gap is 2.32 eV with the supercell's settings. The 4f electrons of Nd are held in the core, so any band edge, level or trapping that they would bring is left out. Unless it is said below, a deep level stays put while those edges move, so its depth changes by that edge's shift.", "The competing phases have Nd only as trivalent, so a real phase with another valence could raise the defect's least cost.", "Only the nearest neighbours are listed, so longer bonds may be left out. In such a compound of Mo, HSE06's gap may be too wide as well as too narrow, and the levels' depths err with it. The edges' error also passes into the formation energies of charged states, and of those with a shallow or localised carrier.", "The remaining notes are on the crystal's structure and ground state.", "Nd is calculated as trivalent, with its 4f electrons held in the core, so their moment and levels are left out. Its PAW file is pslibrary's, regenerated with an added f projector that was set by agreement with VASP.", "The gap in r²SCAN is usually too narrow, but the 4f levels that are left out, above all Pr's and Tb's, can really lie inside a wide gap, and make the real one narrower still."], "caution": "Some of these results are doubtful; see the notes after them.", "values": {"host_band_gap_eV": 3.06, "stable_charges": [1, 0], "further_charges_may_be_stable": true, "transition_levels": [{"charges": "+1/0", "above_valence_band_eV": 1.94, "below_conduction_band_eV": 1.13, "kind": "electron localised at the defect"}], "formation_energy_with_fermi_level_at_valence_band_top_eV": {"+1": -0.09, "0": 1.84}, "formation_energy_with_fermi_level_in_mid_gap_eV": 1.44, "growth_for_these_energies": {"favours_the_defect": "most", "chemical_potentials_from_elements_at_0_K_eV": {"Zr": -6.14, "Nd": -5.91}, "in_equilibrium_with": ["Br₂ gas at 1000 K and 1 bar", "solid MoO₂ from the Materials Project", "solid ZrO₂ from the Materials Project"]}, "unpaired_electrons_outside_4f_shells": {"+1": 0, "0": 1}, "capture_of_a_carrier": {"charge_before": 0, "captures": "hole", "zero_phonon_line_eV": 1.93, "relaxation_energy_eV": 1.28, "mean_phonon_energy_meV": 57, "huang_rhys_factor": null, "classical_barrier_to_nonradiative_capture_eV": 0.08, "emission_peak_if_radiative_eV": null, "emission_width_at_300_K_eV": null}}, "structure": {"cell": {"a": 6.975, "b": 7.435, "c": 11.295, "alpha": 106.49, "beta": 106.85, "gamma": 92.25}, "sites": [["Nd", "2i", 0.1032, 0.3577, 0.2319], ["Nd", "2i", 0.1428, 0.1256, 0.731], ["Mo", "2i", 0.2343, 0.8191, 0.1341], ["Mo", "2i", 0.2745, 0.5895, 0.6314], ["O", "2i", 0.109, 0.021, 0.1794], ["O", "2i", 0.1246, 0.6628, 0.1994], ["O", "2i", 0.1635, 0.7932, 0.6972], ["O", "2i", 0.1761, 0.7326, 0.9652], ["O", "2i", 0.1815, 0.509, 0.4612], ["O", "2i", 0.19, 0.4295, 0.7025], ["O", "2i", 0.4629, 0.3683, 0.3218], ["O", "2i", 0.4957, 0.8685, 0.2066], ["Br", "2i", 0.2449, 0.0338, 0.4827], ["Br", "2i", 0.3056, 0.288, 0.0196]], "relaxed_in": "r²SCAN", "starting_structure": "a calculated one from the Materials Project"}, "ground_state": {"method": "r²SCAN", "program": "our DFT code", "energy_above_hull_meV_per_atom": 0, "magnetic_order_without_4f_moments": "none"}, "notes_on_the_results": {"notes": ["At the level (+1/0) the electron is localised on a single Mo (one with 4 O neighbours). Its energy is taken from the orbital that it fills, in the distorted cell with that orbital empty, since r²SCAN would spread it out, and moves with the conduction-band bottom from r²SCAN to HSE06. It isn't known whether the defect can turn negative, since no starting structure put a second electron into the first one's distortion.", "At a charge of +1, it has 6 O at 2.13 to 2.28 Å and 1 Br at 2.95 Å, where Nd had 7 O at 2.39 to 2.78 Å and 1 Br at 3.05 Å (of which 1 O is now 3.31 Å away). At a charge of 0 the defect has the localised electron. 71% of its orbital is on one Mo, with 7% on one O nearby. The Mo's 4 bonds to O, of 1.74 to 1.85 Å, lengthen by between 0.01 and 0.15 Å. The Mo moves 0.22 Å relative to those neighbours.", "At a charge of 0 the defect can capture a hole from the valence-band top, which frees 1.93 eV. The atoms then move, by 7.0 amu^½ Å in mass-weighted distance, and give 1.28 eV to phonons, so the emission peaks at 0.66 eV. Of that relaxation, 0.26 eV is the correction for the cell's size, mostly for the ions' polarisation beyond it. The motion and its forces are only those within the cell. By the forces that set off that motion, the phonons' mean energy is 57 meV, and so the Huang–Rhys factor is 23. That makes the band 0.63 eV wide at half its height in the cold, and 0.71 eV at 300 K. The two states' parabolas cross 0.08 eV up, which is the classical barrier to capture without light. Any error in HSE06's gap passes into these energies. Stiff modes rule the phonons' mean energy, and far softer ones the atoms' motion, so that Huang–Rhys factor can't be trusted. By these energies so much of what the capture frees goes to phonons that it would hardly give light, so its peak and width are only for information. The hole is taken from its band's edge, though by this method it first traps itself in this crystal, by 0.77 eV, which would lower the zero-phonon line by as much. In our tests in GaN, this method's emission peaks were 0.15 to 0.9 eV too low.", "Where Zr has a partly filled d or f shell, its levels are less sure, since r²SCAN misplaces such a shell. At a charge of −1 the extra electrons spread widely from each of the search's usual starting structures that settled in PBEsol, whose conduction band lies too low. So four distorted starting structures were relaxed again at a k-point where that band lies 0.06 eV higher. The lowest structure that kept those electrons localised wasn't the best at that charge back at the usual k-point. A DX centre isn't ruled out.", "By this method an electron also traps itself in the perfect crystal, by 0.67 eV, so no more than the rest of its depth binds it to the defect.", "Br₂ and O₂ are taken as no richer than at 1000 K and 1 bar, and all else is at 0 K. With the Fermi level less than 0.09 eV above the valence-band top its energy is below zero, so it would form until it had pushed the Fermi level back.", "Another form of this crystal is 2 meV per atom lower, so this one may be unstable to a distortion that this supercell can't hold."], "on_the_method": {"known_error": "Twenty donors' levels were 0.15 eV from measured ones on average, but the seven deeper than 0.1 eV were 0.4 off and the worst 1.4; formation energies were 0.5 eV off for Schottky and Frenkel pairs, nearly all in halides, and a like calculation of neutral oxygen vacancies was 0.8 eV off."}}, "run_times": {"this_property": ["Our DFT code, r²SCAN single point (28 atoms, 24 k-points): 8 s on 16 vCPUs (AMD EPYC).", "Our DFT code, HSE06 single point with band energies (28 atoms, 24 k-points, bands at 3 k-points): 5.3 min on 32 vCPUs (Intel Xeon).", "Our DFT code, r²SCAN single point with band energies (28 atoms, 48 k-points, bands at 4 k-points): 14 s on 16 vCPUs (AMD EPYC).", "Our DFT code, r²SCAN DFPT Γ-point phonons, permittivity and Born charges with their ground state (28 atoms, 36 k-points, 144-point k-mesh for the field's response in a reduced basis): 98 min on 16 vCPUs (AMD EPYC).", "pydefect, finite-size charge corrections, 21 runs: 2 to 3 s each on 4 vCPUs, summing to 47 s.", "Its runs, timed or not, include those on the perfect crystal, and any on an element, but not those behind its hull of competing phases."]}}